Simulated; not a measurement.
{"formula": "Fr2NaTlI6", "space_group": "Fm-3m", "property": "electric field gradients and quadrupole couplings", "method": {"name": "r²SCAN+rVV10", "program": "dft", "known_error": "In our tests on 74 crystals, 83 quadrupole couplings of various elements lay typically 10% from the measured ones, and within 25% four times in five, though small ones can be far off."}, "notes": ["The gradients are for atoms at rest. Vzz is the tensor's principal value of largest size. A coupling is the size of eQVzz/h, for the isotope's tabulated quadrupole moment Q (Stone, IAEA, INDC(NDS)-0833, 2021).", "Spin–orbit coupling is left out, which can move the gradients at and beside Tl and I. In our tests it moved some heavy elements' by next to nothing, and Bi's in Bi₂Se₃ by over half.", "The remaining notes are on the crystal's structure and ground state.", "Nearly all the compounds of Fr from which the hull is built are copies of like elements' compounds, so a missing competing phase is likelier than usual.", "The ground state's two gaps alone don't show whether spin–orbit coupling has inverted the bands."], "caution": "The crystal's structure or ground state is in some doubt; see the notes after the results.", "values": {"sites": {"Fr": {"Vzz_1e21_V_per_m2": 0.0}, "Na": {"Vzz_1e21_V_per_m2": 0.0}, "Tl": {"Vzz_1e21_V_per_m2": 0.0}, "I": {"Vzz_1e21_V_per_m2": 44.2, "asymmetry": 0.0, "Vzz_axis": "along ⟨100⟩ (along its bonds to Na and Tl)", "isotope": "127I", "quadrupole_coupling_size_MHz": 736, "highest_NQR_line_MHz": 221}}}, "structure": {"cell": {"a": 12.094}, "sites": [["Fr", "8c", 0.25, 0.25, 0.25], ["Na", "4a", 0, 0, 0], ["Tl", "4b", 0.5, 0.5, 0.5], ["I", "24e", 0.2542, 0, 0]], "relaxed_in": "r²SCAN+rVV10", "starting_structure": "a guess, made by putting other elements into another crystal's structure, with its cell estimated from like compounds, by learned potentials and a fit to DFT's volumes"}, "ground_state": {"method": "r²SCAN+rVV10", "program": "dft", "energy_above_hull_meV_per_atom": 43, "magnetic_order": "none"}, "notes_on_the_results": {"notes": ["Among the atoms of I, Vzz lies along 3 different directions.", "By Löwdin's projections, I's p orbital along the axis of Vzz holds 1.59 electrons, and the two across it 1.93 each on average. These counts move charge from anions to cations, so they compare only between sites with like neighbours, and to about 0.03 electron. In our tests such counts followed large changes of a gradient, but not always those of about 10%.", "The remaining notes are on the crystal's structure and ground state.", "In r²SCAN+rVV10, a gap as narrow as this crystal's is often half the real one, or less."]}, "run_times": {"this_property": ["r²SCAN+rVV10 single point with electric field gradients (10 atoms, 5×5×5 k-mesh): 36 s on 4 vCPUs (Intel Xeon).", "r²SCAN+rVV10 single point (10 atoms, 5×5×5 k-mesh): 43 s on 4 vCPUs (Intel Xeon).", "Together these used 5.3 vCPU-minutes."]}}